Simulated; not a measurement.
{"material": "amorphous SiO₂/largely crystalline HfO₂ with an oxide layer of 75% Mg and 25% Sr", "family": "dipole layers between amorphous silica and largely crystalline hafnia", "design": {"dopant": "Sr", "codopant": "Mg", "share": 75}, "added_cations_1e14_per_cm2": {"Mg": 5.44, "Sr": 1.81}, "method": "Learned potentials made this structure. NEP89 quenched the two films, and PET-MAD relaxed them, and then, with every mass set to 25 u, melted the middle of the stack at 5000 K, held it at 3200 K for 4.5 ps, cooled it to 1400 K in 9 ps and then to 100 K, and relaxed it. r²SCAN at 500 eV (PAW, Γ point, dipole correction) then relaxed it for up to 12 steps, towards 0.12 eV/Å. Atoms tagged 0 stayed where the potentials put them, and those tagged 2 moved as one body. The undoped stacks' and crystalline oxides' values were calculated beforehand in the DFT code, with the same PAW files. A threshold shift is the vacuum step of a blank, which is the same stack with a layer of HfO₂, less this stack's.", "check_against_measurements": "This method missed its check: for six elements, differences between mean shifts were 0.32 V off, where 0.25 was allowed and predicting no change gives 0.44. That supports a large change's direction, and not its size. The other quantities are unchecked. Measured with Sr alone, in other stacks: the most negative of five caps of unknown dose (Kirsch et al., Applied Physics Letters, 2008), whose shifts were 0.25 to 0.6 V in size (Sivasubramani et al., VLSI Symposium 2007).", "limits": "There is no silicon channel, gate metal or fixed charge, and the layer was put at the interface by hand. The potentials have no explicit long-range electrostatics. PET-MAD's energies favour large dipoles more than r²SCAN's do, so it probably exaggerates differences between layers. The slab's free faces can set its gap. The melt's height is fixed by an assumed volume for each oxide, which the added thickness mostly repeats.", "note": "This is one small glass. Its step scatters from glass to glass by 0.6 to 1.2 V, depending on the layer, so only the mean of many is a prediction. A state's shares are as the DFT code divides it among the atoms, and another division would give other shares.", "zero_of_the_shifts": "The blank only adds HfO₂ to HfO₂, which should shift nothing, yet its vacuum step lies 0.26 ± 0.05 V from that of the stack with no layer, for an unknown cause. So the zero of these shifts is unsure by about that much, and those from the blank were mostly more negative than the measured ones.", "threshold_shift_of_all_cells_V": {"mean": -0.595, "standard_error": 0.08, "cells": 128, "mean_from_the_stack_with_no_layer": -0.33}, "r2SCAN": {"vacuum_step_hafnia_less_silica_eV": -1.38, "slab_gap_eV": 3.627, "highest_filled_state_shares": {"Si": 0.01, "O": 0.94, "Hf": 0.04, "Mg": 0.01, "Sr": 0.0}, "lowest_empty_state_shares": {"Si": 0.0, "O": 0.39, "Hf": 0.61, "Mg": 0.0, "Sr": 0.0}, "threshold_shift_V": -0.533, "largest_force_left_eV_per_angstrom": 0.611, "dopants": {"Mg": {"effective_coordination_number": 4.41, "oxygen_bond_angstrom": 2.046, "share_of_its_oxygens_on_Si": 0.54, "share_of_its_oxygens_on_Hf": 0.67}, "Sr": {"effective_coordination_number": 3.85, "oxygen_bond_angstrom": 2.473, "share_of_its_oxygens_on_Si": 0.88, "share_of_its_oxygens_on_Hf": 0.12}}, "Si_O_Si_bridges": 41, "oxygens_on_one_Si": 15, "O_O_bonds": 0}, "structure_from_the_learned_potentials": {"cell_angstrom": [10.5, 10.5, 28.0], "elements": "Si Si O O O O Si Si O Si Si Si O O Si O O O O O Si Si Si O Si Si O O Si Si O Si O O O O O Si Si O O O O O O O O O O O Si O Si O O O Si O O O Si O O O O O O O O Si Si O O O O O O O O Hf Hf O Hf Hf O O Hf O O Hf Hf O O O Hf O O O O O O O Hf O O Hf Hf Hf Hf O O Hf Hf O O O Hf Hf O O O O O O Hf O O Hf Hf O O O O Hf O O Hf O O O Hf O Hf O O O Mg O O Mg O Mg O Mg O O Mg Sr Mg Sr", "tags": "0101000101110111110101010110000011101111000110111011010110100001100110101222221122222221122112121212111111122221122122211121221212122111112211111111111111111111", "positions_angstrom": [[0.085, 1.847, 6.136], [1.245, 8.457, 9.284], [5.733, 1.923, 8.799], [3.722, 1.602, 12.663], [9.48, 2.924, 5.505], [9.494, 8.159, 6.076], [8.336, 3.964, 6.132], [2.219, 1.609, 13.526], [6.788, 7.422, 5.847], [3.041, 4.398, 10.519], [6.837, 1.756, 10.023], [0.65, 7.579, 15.15], [6.843, 3.628, 5.558], [3.732, 5.802, 14.472], [4.302, 6.889, 10.847], [1.503, 4.833, 10.429], [5.631, 6.605, 11.651], [1.058, 1.883, 12.494], [8.656, 5.58, 6.028], [7.324, 7.77, 13.319], [0.212, 9.227, 6.428], [10.416, 4.577, 10.586], [4.4, 2.756, 8.404], [9.979, 4.532, 12.141], [8.275, 7.118, 6.508], [8.967, 7.021, 9.553], [2.014, 9.417, 10.259], [4.267, 8.167, 5.065], [3.259, 9.254, 5.815], [3.869, 7.798, 8.184], [1.657, 8.867, 5.704], [5.261, 3.991, 5.819], [8.095, 2.541, 13.019], [7.982, 7.238, 10.822], [3.934, 5.603, 9.938], [4.216, 2.88, 5.194], [3.18, 7.132, 12.019], [4.083, 3.155, 13.153], [7.146, 6.732, 12.14], [3.465, 3.071, 9.679], [1.594, 2.156, 5.587], [10.28, 0.24, 5.94], [2.362, 7.375, 8.612], [4.58, 8.049, 9.687], [1.929, 0.514, 14.581], [8.092, 7.309, 8.129], [8.269, 1.649, 9.262], [3.559, 4.177, 12.019], [6.676, 3.186, 10.895], [3.715, 9.208, 7.386], [7.02, 3.56, 12.441], [10.367, 7.768, 9.893], [5.203, 6.975, 5.744], [7.522, 5.162, 12.628], [8.313, 3.641, 7.713], [4.838, 2.093, 15.691], [5.424, 0.562, 15.501], [0.012, 2.103, 7.738], [9.462, 5.478, 9.629], [4.516, 6.73, 7.184], [3.172, 1.799, 5.864], [5.078, 5.465, 5.119], [3.427, 1.845, 7.475], [1.393, 5.574, 13.517], [10.1, 3.144, 9.955], [3.462, 0.288, 5.308], [4.916, 3.97, 7.431], [8.746, 9.619, 15.406], [6.47, 0.501, 10.918], [9.313, 2.744, 8.606], [2.72, 6.552, 13.493], [0.502, 9.185, 8.046], [2.069, 7.862, 14.336], [4.382, 4.296, 21.122], [1.906, 2.541, 22.88], [4.715, 6.046, 22.934], [9.964, 2.538, 22.934], [1.906, 6.043, 22.88], [2.825, 3.088, 14.241], [9.369, 5.776, 17.415], [3.272, 9.543, 21.407], [7.154, 9.544, 22.878], [5.86, 7.792, 22.508], [0.608, 4.288, 22.509], [4.382, 0.794, 21.123], [1.854, 7.793, 20.921], [0.607, 7.789, 22.508], [3.298, 0.758, 17.515], [0.501, 6.061, 15.851], [0.61, 0.789, 22.51], [8.523, 9.542, 21.407], [5.396, 4.465, 17.12], [3.026, 6.041, 19.256], [9.634, 0.79, 21.122], [4.145, 2.714, 17.433], [7.105, 7.789, 20.921], [6.307, 0.485, 14.233], [1.906, 9.541, 22.88], [2.656, 2.631, 19.193], [7.156, 6.044, 22.881], [8.368, 5.876, 19.176], [9.936, 7.457, 14.088], [6.79, 4.234, 18.829], [3.122, 7.884, 17.292], [0.534, 6.298, 18.55], [9.505, 9.78, 17.182], [1.716, 4.521, 18.815], [3.271, 6.045, 21.407], [5.857, 0.792, 22.509], [4.714, 9.542, 22.934], [7.152, 2.541, 22.879], [4.54, 9.399, 17.677], [9.601, 2.599, 16.785], [9.965, 6.04, 22.932], [1.854, 4.292, 20.924], [5.858, 9.503, 19.195], [8.521, 2.539, 21.408], [8.522, 6.04, 21.406], [4.712, 2.545, 22.935], [0.413, 1.154, 17.347], [5.896, 6.055, 19.113], [0.581, 9.471, 18.735], [9.632, 4.288, 21.123], [8.149, 2.556, 19.354], [3.272, 2.544, 21.407], [7.104, 0.791, 20.922], [10.074, 3.477, 14.932], [5.857, 4.293, 22.51], [9.85, 5.384, 14.02], [7.102, 4.294, 20.924], [8.356, 9.643, 19.064], [1.855, 0.794, 20.922], [9.633, 7.791, 21.12], [7.027, 7.77, 18.774], [8.641, 7.699, 17.283], [10.492, 3.948, 17.914], [7.057, 0.823, 18.781], [3.08, 9.52, 19.317], [4.383, 7.794, 21.12], [9.964, 9.54, 22.934], [1.789, 0.66, 18.784], [0.706, 8.74, 16.256], [1.784, 7.862, 18.779], [4.366, 9.806, 15.599], [8.038, 4.043, 17.13], [5.653, 3.533, 13.428], [9.979, 2.693, 12.999], [5.776, 7.797, 17.209], [8.281, 5.761, 15.346], [4.483, 6.239, 17.69], [8.388, 1.081, 17.2], [2.243, 4.694, 15.253], [2.733, 4.21, 17.097], [6.686, 4.515, 15.654], [5.608, 2.477, 18.815], [5.998, 0.318, 17.058], [2.5, 9.485, 15.457], [3.95, 0.111, 10.623], [8.076, 7.812, 15.143], [7.885, 10.237, 12.92]]}, "structure_after_r2SCAN": {"cell_angstrom": [10.5, 10.5, 28.0], "elements": "Si Si O O O O Si Si O Si Si Si O O Si O O O O O Si Si Si O Si Si O O Si Si O Si O O O O O Si Si O O O O O O O O O O O Si O Si O O O Si O O O Si O O O O O O O O Si Si O O O O O O O O Hf Hf O Hf Hf O O Hf O O Hf Hf O O O Hf O O O O O O O Hf O O Hf Hf Hf Hf O O Hf Hf O O O Hf Hf O O O O O O Hf O O Hf Hf O O O O Hf O O Hf O O O Hf O Hf O O O Mg O O Mg O Mg O Mg O O Mg Sr Mg Sr", "tags": "0101000101110111110101010110000011101111000110111011010110100001100110101222221122222221122112121212111111122221122122211121221212122111112211111111111111111111", "positions_angstrom": [[0.085, 1.847, 6.136], [1.294, 8.506, 9.283], [5.733, 1.923, 8.799], [3.739, 1.654, 12.615], [9.48, 2.924, 5.505], [9.494, 8.159, 6.076], [8.336, 3.964, 6.132], [2.145, 1.822, 13.236], [6.788, 7.422, 5.847], [3.159, 4.354, 10.586], [6.87, 1.791, 9.98], [0.662, 7.978, 14.735], [6.843, 3.628, 5.558], [3.721, 6.148, 14.571], [4.429, 6.863, 10.749], [1.633, 4.779, 10.353], [5.794, 6.46, 11.431], [1.117, 2.2, 12.097], [8.656, 5.58, 6.028], [7.202, 7.931, 13.153], [0.212, 9.227, 6.428], [10.543, 4.68, 10.398], [4.4, 2.756, 8.404], [10.04, 4.833, 11.917], [8.275, 7.118, 6.508], [9.081, 7.065, 9.474], [2.094, 9.474, 10.218], [4.267, 8.167, 5.065], [3.259, 9.254, 5.815], [3.869, 7.798, 8.184], [1.657, 8.867, 5.704], [5.261, 3.991, 5.819], [8.261, 2.714, 12.894], [8.155, 7.204, 10.79], [3.973, 5.577, 9.907], [4.216, 2.88, 5.194], [3.445, 7.28, 11.968], [4.212, 3.137, 13.298], [7.209, 6.813, 12.04], [3.543, 3.024, 9.733], [1.594, 2.156, 5.587], [10.28, 0.24, 5.94], [2.362, 7.375, 8.612], [4.665, 8.041, 9.618], [1.631, 0.702, 14.204], [8.092, 7.309, 8.129], [8.301, 1.62, 9.233], [3.74, 4.192, 12.067], [6.786, 3.273, 10.784], [3.715, 9.208, 7.386], [7.139, 3.669, 12.314], [10.418, 7.865, 9.938], [5.203, 6.975, 5.744], [7.658, 5.292, 12.646], [8.313, 3.641, 7.713], [4.699, 2.42, 14.952], [5.452, 0.914, 14.939], [0.012, 2.103, 7.738], [9.716, 5.584, 9.337], [4.516, 6.73, 7.184], [3.172, 1.799, 5.864], [5.078, 5.465, 5.119], [3.427, 1.845, 7.475], [1.522, 5.829, 13.265], [10.051, 3.232, 9.94], [3.462, 0.288, 5.308], [4.916, 3.97, 7.431], [8.736, 9.774, 15.079], [6.532, 0.553, 10.902], [9.313, 2.744, 8.606], [2.826, 6.807, 13.403], [0.502, 9.185, 8.046], [2.139, 8.196, 14.02], [4.482, 4.638, 20.608], [2.006, 2.883, 22.365], [4.814, 6.388, 22.419], [10.064, 2.88, 22.42], [2.006, 6.385, 22.366], [2.655, 3.232, 14.048], [9.459, 6.115, 17.002], [3.372, 9.885, 20.892], [7.254, 9.886, 22.364], [5.96, 8.134, 21.994], [0.708, 4.63, 21.995], [4.482, 1.136, 20.608], [1.954, 8.135, 20.407], [0.707, 8.131, 21.994], [3.239, 1.026, 16.904], [0.507, 6.48, 15.484], [0.71, 1.131, 21.995], [8.622, 9.884, 20.892], [5.487, 4.621, 16.518], [3.112, 6.404, 18.741], [9.734, 1.132, 20.607], [4.247, 2.948, 16.968], [7.205, 8.131, 20.407], [6.515, 0.812, 13.836], [2.006, 9.883, 22.365], [2.826, 2.92, 18.7], [7.256, 6.386, 22.367], [8.369, 6.201, 18.734], [10.059, 7.808, 13.577], [6.801, 4.619, 18.311], [3.243, 8.267, 16.74], [0.631, 6.647, 18.121], [9.574, 10.097, 16.794], [1.832, 4.872, 18.35], [3.371, 6.387, 20.893], [5.957, 1.134, 21.995], [4.814, 9.884, 22.419], [7.252, 2.883, 22.364], [4.611, 9.757, 17.124], [9.557, 2.939, 16.53], [10.065, 6.382, 22.417], [1.954, 4.634, 20.409], [5.95, 9.845, 18.597], [8.621, 2.881, 20.893], [8.622, 6.382, 20.892], [4.812, 2.887, 22.42], [0.376, 1.493, 17.037], [5.887, 6.431, 18.331], [0.681, 9.783, 18.338], [9.732, 4.63, 20.608], [8.32, 2.866, 18.766], [3.372, 2.886, 20.892], [7.204, 1.133, 20.408], [10.187, 3.905, 14.712], [5.957, 4.635, 21.996], [9.878, 5.795, 13.7], [7.202, 4.636, 20.409], [8.434, 10.042, 18.633], [1.954, 1.136, 20.407], [9.733, 8.133, 20.605], [7.084, 8.09, 18.262], [8.749, 8.048, 17.012], [10.569, 4.317, 17.549], [7.11, 1.19, 18.282], [3.212, 9.86, 18.794], [4.483, 8.136, 20.606], [10.064, 9.882, 22.419], [1.846, 0.975, 18.311], [0.752, 9.082, 15.901], [1.901, 8.184, 18.266], [4.441, 10.141, 15.029], [8.078, 4.404, 16.69], [5.813, 3.754, 13.301], [10.106, 3.021, 12.805], [6.023, 8.262, 16.483], [8.354, 6.204, 15.082], [4.477, 6.502, 16.667], [8.356, 1.347, 16.66], [2.031, 4.838, 14.939], [2.846, 4.464, 16.678], [6.839, 4.814, 15.077], [5.671, 2.854, 18.426], [5.813, 0.997, 16.587], [2.537, 9.844, 15.101], [4.06, 0.111, 10.656], [7.65, 8.148, 15.085], [8.189, 10.317, 12.694]]}, "run_times": ["melt and quench of 2 cells with the learned potential PET-MAD, 64 runs (160 atoms): 2,382 to 5,599 s each on 4 vCPUs (AMD EPYC, Intel Xeon).", "r²SCAN relaxation, 128 runs (160 atoms): 110 to 929 s each on 16 vCPUs (AMD EPYC, Intel Xeon).", "HSE06 single point, 4 runs (160 atoms): 426 to 671 s each on 16 vCPUs (AMD EPYC)."]}